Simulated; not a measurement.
{"formula": "Ca2PtRhO6", "space_group": "C2/m", "property": "surface energy and band edges", "of": {"face": "(0 0 1)", "terminations": ["O, with Rh at 0.37 Å beneath it as cut", "CaO, with O at 1.53 Å beneath it as cut"]}, "method": {"name": "r²SCAN on a slab, with HSE06 for the band edges that are marked so", "program": "dft", "known_error": "Magnets with a gap are untested, and on ten faces of other crystals ionisation energies were on average 0.8 eV too low in r²SCAN and 0.4 eV off in HSE06, and up to 1.7 and 1.1 too low."}, "notes": ["The slab was started in the crystal's magnetic order, and no other was tried at the face.", "The band edges given are the crystal's own.", "The surface stress is rough: in our test on one face of a metal, it went from 0.8 to 1.9 N/m with the mesh and the thickness.", "The moments are sizes, for each element's outermost atoms, however deep those lie. Each is within a sphere whose radius is about 0.4 of its atom's shortest bond, so a change in that bond at the face changes the value by that alone.", "The cut breaks 19.4 Ca–O (2.42 to 2.46 Å) and 6.5 Rh–O (1.95 Å) bonds per nm², for the two new faces together.", "The slab's two sides differ, so its energy and stress are their means, and any pair of numbers is in the order of the terminations.", "The slab's atoms weren't shaken in DFT, so any distortion that orders the orbitals at the face may have been missed. In our tests with a U on six faces whose ions have a choice of orbitals, shaking lowered two surface energies, by 12 and 23%.", "The slab is bare and stoichiometric. A learned potential (PET-OMat) chose its cut and starting positions, from which r²SCAN relaxed it, with its middle held. A reconstruction may have been missed.", "The values leave out spin–orbit coupling.", "The remaining notes are on the crystal's structure and ground state.", "The magnetic orders were compared without spin–orbit coupling, which is strong on Rh, and can change which is lowest.", "r²SCAN can choose the wrong magnetic order, or give one to a crystal that really has none."], "caution": "Some of these results are doubtful; see the notes after them.", "structure": {"cell": {"a": 9.874, "b": 3.126, "c": 7.289, "beta": 90.42}, "sites": [["Ca", "4i", 0.2489, 0, 0.2572], ["Pt", "2a", 0, 0, 0], ["Rh", "2c", 0, 0, 0.5], ["O", "4i", 0.0776, 0, 0.7475], ["O", "4i", 0.3703, 0, 0.9554], ["O", "4i", 0.3727, 0, 0.5513]], "relaxed_in": "r²SCAN", "starting_structure": "a calculated one, made by putting other elements into a structure from the Materials Project or the Crystallography Open Database and relaxing it with the learned potential PET-OMat", "slab": {"atoms": 40, "thickness_A": 29.2, "surface_cell": {"a": 3.13, "b": 5.18, "gamma": 107.6}}}, "values": {"mean_surface_energy_J_per_m2": 1.61, "ionisation_energy_eV": [5.93, 3.67], "electron_affinity_eV": [5.71, 3.45], "ionisation_energy_hse06_eV": [6.84, 4.77], "electron_affinity_hse06_eV": [5.27, 3.2], "work_function_eV": [5.74, 3.47], "mean_tensile_surface_stress_averaged_over_directions_N_per_m": 0.1, "outer_atoms_move_out_from_slab_middle_A": [{"O": 0.03}, {"O": 0.05, "Ca": -0.24}], "moment_within_spheres_of_topmost_atoms_μB": [{"Rh": 0.44}, {"Rh": 0.46}], "their_moment_within_spheres_in_the_crystal_μB": [{"Rh": 0.47}, {"Rh": 0.47}]}, "ground_state": {"method": "r²SCAN", "program": "dft", "energy_above_hull_meV_per_atom": 0, "magnetic_order": "antiferromagnetic"}, "notes_on_the_results": {"notes": ["The slab has next to no gap. That may be because its faces have states of their own or charge passes between them, but also because its d or f electrons have filled other orbitals than in the crystal, so all its values are doubtful.", "HSE06 was run on a mesh that is coarse for a slab with no gap, so its band edges are less sure.", "The surface stress isn't converged with thickness: a thinner slab gives 0.3 N/m.", "Another cut of this face gives 1.68 J/m², as the mean of its two sides.", "The remaining notes are on the crystal's structure and ground state.", "Without a U, the gap in r²SCAN of a compound with moments on an open d shell can be several times too narrow."]}, "run_times": {"this_property": ["The learned potential PET-OMat, first guess at the structure, which DFT may not use (20 atoms): 10 s on 4 vCPUs (AMD EPYC).", "The learned potential PET-OMat, screening and relaxations of candidate slabs, 5 runs: from 8 s (at most 96 atoms) to 4.3 min (at most 96 atoms, 11 faces) on 16 vCPUs, summing to 9.9 min.", "r²SCAN relaxation in a fixed cell, 11 runs (spin-polarised, cell with vacuum): from 32 s (20 atoms, 64 k-points, 5 steps) to 12 min (120 atoms, 24 k-points, 6 steps) on 16 vCPUs, summing to 46 min.", "r²SCAN relaxation in a fixed cell (220 atoms, 12 k-points, spin-polarised, cell with vacuum, 5 steps): 7.1 min on 32 vCPUs (Intel Xeon).", "r²SCAN single point, 17 runs (spin-polarised): from 17 s (20 atoms, 36 k-points, cell with vacuum) to 13 min (40 atoms, 198 k-points, cell with vacuum) on 16 vCPUs, summing to 82 min.", "r²SCAN single point (20 atoms, 28 k-points, spin-polarised, cell with vacuum): 78 s on 4 vCPUs (Intel Xeon).", "r²SCAN single point (220 atoms, 24 k-points, spin-polarised, cell with vacuum): 11 min on 32 vCPUs (Intel Xeon).", "HSE06 single point with band energies (20 atoms, 54 k-points, bands at 4 k-points, spin-polarised): 2.5 min on 16 vCPUs (Intel Xeon).", "r²SCAN single point with band energies (20 atoms, 54 k-points, bands at 1 k-point, spin-polarised): 30 s on 4 vCPUs (Intel Xeon).", "r²SCAN single point with band energies, 2 runs (spin-polarised): 22 s (20 atoms, 90 k-points, bands at 1 k-point) and 3.9 min (40 atoms, 81 k-points, bands at 47 k-points, cell with vacuum) on 16 vCPUs (Intel Xeon).", "r²SCAN single point with band energies (220 atoms, 24 k-points, bands at 14 k-points, spin-polarised, cell with vacuum): 20 min on 32 vCPUs (Intel Xeon).", "HSE06 single point, 3 runs (spin-polarised, cell with vacuum): from 75 s (20 atoms, 28 k-points) to 18 min (80 atoms, 7 k-points) on 16 vCPUs, summing to 23 min.", "Together these used 65 vCPU-hours.", "These runs were for 4 cuts of its faces together."]}}